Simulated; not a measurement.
{"formula": "LaAsP", "space_group": "P2_1/c", "property": "band gap", "method": {"name": "HSE06, without phonons or spin–orbit coupling, but for the values that name the coupling", "program": "dft", "known_error": "In our tests on 27 semiconductors to which it gave under 1 eV, HSE06 missed the measured gap by 0.2 eV on average."}, "notes": ["HSE06's band edges were sought on its k-mesh, at points where the ground state's bands lie at or near their edges, and where its own levels pointed to a narrower gap. So a place that symmetry doesn't fix is usually taken from those bands, and is only rough.", "Coordinates of k are in the reciprocal axes of the conventional cell."], "structure": {"cell": {"a": 4.172, "b": 6.858, "c": 10.583, "beta": 106.2}, "sites": [["La", "4e", 0.0884, 0.1782, 0.3582], ["As", "4e", 0.2857, 0.627, 0.4496], ["P", "4e", 0.4701, 0.1575, 0.668]], "relaxed_in": "r²SCAN", "starting_structure": "a calculated one, made by putting other elements into a structure from the Materials Project or the Crystallography Open Database and relaxing it with the learned potential PET-OMat"}, "values": {"band_gap_eV": 0.33, "gap_type": "indirect", "valence_top_at": "zone-boundary point k = (0.5, 0, 0)", "conduction_bottom_at": "zone-boundary point k = (0, 0.5, 0.5)", "least_direct_gap_eV": 1.24, "least_direct_gap_at": "near k = (0.02, 0, −0.31)", "band_gap_with_spin_orbit_eV": 0.31}, "ground_state": {"method": "r²SCAN", "program": "dft", "energy_above_hull_meV_per_atom": 29, "band_gap_eV": 0.21, "magnetic_order": "none"}, "notes_on_the_results": {"notes": ["The gap with spin–orbit coupling is HSE06's, less the 0.02 eV that the coupling takes from the gap in r²SCAN on this structure."]}, "run_times": {"this_property": ["HSE06 single point with band energies (12 atoms, 48 k-points, bands at 8 k-points): 35 s on 16 vCPUs (AMD EPYC).", "r²SCAN+SOC single point with band energies (12 atoms, 48 k-points, with a search for the band edges over many further k-points): 19 s on 16 vCPUs (AMD EPYC).", "Together these used 14 vCPU-minutes.", "Of these, the runs added for a study of the band edges with spin–orbit coupling (methods run: r²SCAN+SOC) used 5.1 vCPU-minutes.", "A calculation may also rest on runs that weren't added for it."]}}